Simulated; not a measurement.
{"formula": "RbSnICl2", "space_group": "P2_1/m", "property": "effective masses", "method": {"name": "r²SCAN+rVV10 without spin–orbit coupling or phonons, as the bare bands' conductivity masses, averaged over each edge's carriers at 300 K", "program": "The DFT code and BoltzTraP2 26.3.1", "known_error": "In our tests against HSE06 with spin–orbit coupling, r²SCAN's mean masses were 8% off for the electrons of 12 semiconductors and 13% off for the holes of nine, which were mostly too light."}, "notes": ["A carrier's mass is the harmonic mean over directions.", "The distance to the next band is the least at one k-point, among the states within 0.1 eV of the edge.", "Spin–orbit coupling on its heavy atoms can change the masses markedly.", "Values are capped at 50 mₑ. A heavier mass is only rough, and the interpolation's noise can make it far too light.", "Coordinates of k are in the reciprocal axes of the conventional cell.", "The remaining notes are on the crystal's structure and ground state.", "The gap of a halide in r²SCAN+rVV10 is typically 25 to 35% too narrow, by our tests.", "With spin–orbit coupling a gap in r²SCAN+rVV10 is usually too narrow, so it needn't be nearer the real one than the gap without."], "structure": {"cell": {"a": 6.266, "b": 7.057, "c": 8.088, "beta": 103.19}, "sites": [["Rb", "2e", 0.1852, 0.25, 0.3248], ["Sn", "2e", 0.3659, 0.25, 0.8881], ["I", "2e", 0.8394, 0.25, 0.8692], ["Cl", "4f", 0.2963, -0.007, 0.6717]], "relaxed_in": "r²SCAN+rVV10", "starting_structure": "a calculated one, made by putting other elements into a structure from the Materials Project or the Crystallography Open Database and relaxing it with the learned potential PET-OMat"}, "values": {"electron_mass_mₑ": 0.33, "electron_masses_by_direction_mₑ": {"along a": 0.12, "along b": 2.6, "normal to the ab plane": "over 50"}, "electron_density_of_states_mass_mₑ": 1.7, "effective_density_of_conduction_states_at_300_K_per_cm3": 5.7e+19, "conduction_bottom_at": "zone-boundary point k = (0.5, 0, −0.5)", "distance_to_the_next_conduction_band_eV": 0.12, "hole_mass_mₑ": 0.57, "hole_masses_by_direction_mₑ": {"along a": 0.19, "along b": 10, "normal to the ab plane": 34}, "hole_density_of_states_mass_mₑ": 2.6, "effective_density_of_valence_states_at_300_K_per_cm3": 1.1e+20, "valence_top_at": "zone-boundary point k = (0.5, 0, −0.5)", "distance_to_the_next_valence_band_eV": 0.0}, "ground_state": {"method": "r²SCAN+rVV10", "program": "dft", "energy_above_hull_meV_per_atom": 15, "magnetic_order": "none"}, "notes_on_the_results": {"notes": ["Electrons, whose edge lies at the zone-boundary point k = (0.5, 0, −0.5): 0.12 mₑ along a, 2.58 along b and 69 normal to the ab plane, with a harmonic mean of 0.33. Their density-of-states mass, with all bands and valleys, is 1.73 mₑ. At the edge's own wavevector, the next band lies 0.30 eV higher. Among the states within 0.1 eV of the edge, that vertical distance falls to about 0.12 eV."]}, "run_times": {"this_property": ["r²SCAN+rVV10 single point with band energies, 6 runs (10 atoms, 30 k-points): from 8 s (bands at 48 k-points) to 25 s (bands at 320 k-points) on 16 vCPUs, summing to 96 s.", "r²SCAN+rVV10 single point with band energies (10 atoms, 30 k-points, bands at 1 k-point): 5 s on 4 vCPUs (AMD EPYC).", "BoltzTraP2, band interpolation and Boltzmann transport (10 atoms, 4 bands, 682 irreducible k-points): 24 s on 4 vCPUs (AMD EPYC).", "Together these used 28 vCPU-minutes."]}}